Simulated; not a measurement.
{"formula": "Mg2CoWO6", "space_group": "R3", "property": "band gap and magnetic moments under pressure", "method": {"name": "r²SCAN+U (U = 2.3 eV on Co and 3 eV on W), from cells of slightly less and more volume with the shape and atoms relaxed, at 0 K", "program": "dft", "known_error": "In our tests of r²SCAN on nine mostly stiff crystals without moments, the gap's dE/d ln V was on average 1.0 eV from the measured one and its dE/dP 7 meV per GPa, though a soft crystal's error per GPa can be many times that, and those tests say nothing of a magnet's slopes."}, "notes": ["The slopes leave out spin–orbit coupling, which can change them.", "The remaining notes are on the crystal's structure and ground state.", "In our tests on oxides, the gap in r²SCAN with a U missed measured ones by 0.5 eV on average, and was about as often too wide as too narrow.", "r²SCAN+U can choose the wrong magnetic order, or give one to a crystal that really has none."], "structure": {"cell": {"a": 5.14, "c": 13.889}, "sites": [["Mg", "3a", 0, 0, 0], ["Mg", "3a", 0, 0, 0.5012], ["Co", "3a", 0, 0, 0.2165], ["W", "3a", 0, 0, 0.7052], ["O", "9b", 0.0286, 0.6963, 0.7701], ["O", "9b", 0.0439, 0.3744, 0.2775]], "relaxed_in": "r²SCAN+U (U = 2.3 eV on Co and 3 eV on W)", "starting_structure": "a calculated one from the Alexandria database"}, "values": {"gap_slope_with_pressure_meV_per_GPa": -17.8, "gap_slope_with_log_volume_eV": 2.73, "least_direct_gap_slope_with_log_volume_eV": 2.64, "log_moment_slope_with_log_volume": 0.05, "hydrostatic_bulk_modulus_GPa": 154}, "ground_state": {"method": "r²SCAN+U", "program": "dft", "energy_above_hull_meV_per_atom": 30, "band_gap_eV": 2.81, "band_gap_with_spin_orbit_eV": 2.73, "magnetic_order": "antiferromagnetic"}, "notes_on_the_results": {"notes": ["With 2% less and more volume (steps of 0.02 in ln V), and the shape and atoms relaxed, in the same magnetic order, the pressure changes by +3.26 and −2.89 GPa, which is a bulk modulus of 154 GPa. Each 1% of volume changes a by 0.30% and c by 0.41%.", "The r²SCAN+U gap changes by −53 meV when squeezed and by +56 meV when stretched, so dE/d ln V is 2.73 eV and dE/dP is −17.8 meV per GPa.", "The least direct gap changes by −52 meV when squeezed and by +54 meV when stretched, so its dE/d ln V is 2.64 eV and its dE/dP is −17.2 meV per GPa.", "The integral of the spin density's size, which is 0.30 μB per atom, changes by −0.11% when squeezed and by +0.10% when stretched, so d ln m/d ln V is 0.05."]}, "run_times": {"this_property": ["r²SCAN+U relaxation in a fixed cell, 5 runs (20 atoms, 242 k-points, spin-polarised): from 42 s (5 steps) to 64 s (6 steps) on 16 vCPUs (AMD EPYC), summing to 4.0 min.", "r²SCAN+U single point with band energies, 3 runs (20 atoms, 242 k-points, spin-polarised): from 21 s to 28 s (both of those: bands at 34 k-points) on 16 vCPUs (AMD EPYC), summing to 71 s.", "Together these used 82 vCPU-minutes."]}}